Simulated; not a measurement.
{"formula": "HfCoSb", "space_group": "F-43m", "property": "the elastic constants, and the bulk, shear and Young's moduli", "method": {"name": "small strains, starting from the crystal as relaxed in PBE", "program": "our DFT code", "run_in": "PBE", "as_run": ["Our DFT code strained the relaxed crystal, in PBE."], "in_general": "The cell is strained slightly along each independent direction, its atoms are relaxed, and the elastic constants are read from the stresses, in the ground state's own method and magnetic order. The moduli are Hill's means for a dense polycrystal at 0 K. They say how a perfect crystal gives at first, and nothing of when it yields or breaks. Our DFT code, VASP or ABINIT gives the forces and stresses, and our own scripts fit the constants to them. Outside our DFT code they also relax the atoms, and they correct VASP's stress for its cutoff."}, "notes": ["Our DFT code strained the relaxed crystal, in PBE."], "structure": {"cell": {"a": 6.071}, "sites": [["Hf", "4a", 0, 0, 0], ["Co", "4c", 0.25, 0.25, 0.25], ["Sb", "4b", 0.5, 0.5, 0.5]], "relaxed_in": "PBE", "starting_structure": "a calculated one from the Open Quantum Materials Database"}, "values": {"bulk_modulus_in_GPa": 141, "shear_modulus_in_GPa": 82, "Young's_modulus_in_GPa": 207}, "notes_on_the_results": {"notes": ["Elastic constants in GPa (atoms relaxed under strains of about 1%): C₁₁ = 272, C₁₂ = 75.3, C₄₄ = 73.1.", "A polycrystal, by Hill's mean: bulk modulus 141 GPa, shear modulus 82.3 GPa, Young's modulus 207 GPa, Poisson's ratio 0.26."]}, "run_times": {"this_calculation": ["Our DFT code, PBE relaxation in a fixed cell for the elastic constants, 2 runs (3 atoms, 7×7×7 k-mesh): 6 s (3 steps) and 7 s (4 steps) on 4 vCPUs (AMD EPYC)."]}}